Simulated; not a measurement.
{"formula": "V3GeN", "space_group": "Cmcm", "property": "dilute substitutional solute", "of": {"solute": "O", "on_the_site_of": "N"}, "method": {"name": "r²SCAN supercell, relaxed in a fixed cell and corrected for its strain", "program": "dft", "known_error": "In pure non-magnetic metals, plain r²SCAN missed 22 measured heats of solution by 0.13 eV on average and up to 0.5, 32 changes of volume by 0.6 Å³ and up to 3.8, with transition metals' the worst, and 18 bindings with a vacancy by 0.07 eV and up to 0.2, and all three heats at saturation were 0.3 to 0.7 eV too high; no compound was checked."}, "notes": ["One atom of O took the place of one of N in a supercell of 80 atoms that repeats every 9.8 Å, and the atoms were relaxed in the fixed cell."], "caution": "Some of these results are doubtful; see the notes after them.", "values": {"heat_of_solution_from_its_element_eV": null, "heat_of_solution_at_saturation_eV": null, "change_of_volume_Å3_per_solute_atom": null}, "structure": {"cell": {"a": 3.031, "b": 10.037, "c": 7.709}, "sites": [["V", "4c", 0, 0.0359, 0.25], ["V", "8f", 0, 0.3734, 0.0459], ["Ge", "4c", 0, 0.7421, 0.25], ["N", "4a", 0, 0, 0]], "relaxed_in": "r²SCAN", "starting_structure": "a calculated one from the Materials Project"}, "ground_state": {"method": "r²SCAN", "program": "dft", "energy_above_hull_meV_per_atom": 15, "magnetic_order": "none"}, "notes_on_the_results": {"notes": ["With the O on N, a check fails. It changes the moments of atoms over 5.1 Å away by up to 0.4 μB, so the supercell has left the crystal's magnetic state. So the numbers below are only as calculated, and none counts as a value.", "Its heat of solution on N is −3.03 eV, counted from O₂ molecules, so dissolving it gives off heat. That is for the growth of the host that favours the solute most, with a chemical potential, counted from the element at 0 K, of −2.14 eV for N, in equilibrium with solid VN from the Materials Project and solid V₂N from the Materials Project. At saturation the heat on N is 1.01 eV, with chemical potentials, counted from the elements at 0 K, of −4.04 eV for O and −2.14 eV for N, in equilibrium with solid VN from the Materials Project, solid V₂N from the Materials Project and solid V₂O₃ from the Materials Project. The higher the heat at saturation, the less dissolves there. The other elements' sites weren't calculated, and may be cheaper.", "Relaxing moves the nearest atoms: 6 V by between 0.01 Å inwards and 0.10 Å outwards. The O ends 0.04 Å off the site, and as nearest neighbours has 6 V at 1.97 to 2.11 Å. By the cell's stress and the host's bulk modulus, each atom of O would swell the crystal by 3.2 Å³, or 27% of a mean atom's volume. The solute is set against the supercell relaxed without it, which lies 0.11 eV under the undistorted crystal. The O itself has next to no moment. The cell has a net moment of 1.60 μB. The host's largest moments, up to 0.82 μB, are on 5 V at 2.0 Å from the solute's site. The heat is that of this magnetic state, though a real metal may screen such moments, and the functional may overstate them.", "No site between the atoms was calculated. The cell was relaxed again after the O had been pushed 0.3 Å off its place, so that no symmetry could hold it. That lowered the cell's energy by 0.10 eV for the lone O on N, and the results above are for that form. A lower form may still have been missed. Zero-point motion and the entropy of vibrations are left out."]}, "run_times": {"this_property": ["Choice of a supercell: 2 s on 16 vCPUs (AMD EPYC).", "r²SCAN single point (10 atoms, 1,200 k-points): 4 s on one H100 GPU.", "r²SCAN single point, 6 runs: from 57 s (10 atoms, 1,200 k-points) to 12 min (80 atoms, 150 k-points, spin-polarised) on 16 vCPUs (Intel Xeon), summing to 38 min.", "r²SCAN single point (80 atoms, 150 k-points, spin-polarised): 30 min on 32 vCPUs (Intel Xeon).", "r²SCAN relaxation in a fixed cell, 5 runs (80 atoms, 3×3×3 k-mesh): from 69 s (5 steps) to 17 min (spin-polarised, 11 steps) on 16 vCPUs (Intel Xeon), summing to 26 min.", "Together these used 33 vCPU-hours and 4 s of an H100.", "Its runs, timed or not, include those on the perfect crystal, but not any shared ones behind its elements' energies and its competing phases."]}}